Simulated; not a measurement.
{"material": "amorphous SiO₂/largely crystalline HfO₂ with an oxide layer of 75% Na and 25% Ti", "family": "dipole layers between amorphous silica and largely crystalline hafnia", "design": {"dopant": "Ti", "codopant": "Na", "share": 75}, "added_cations_1e14_per_cm2": {"Na": 5.44, "Ti": 1.81}, "method": "Learned potentials made this structure. NEP89 quenched the two films, and PET-MAD relaxed them, and then, with every mass set to 25 u, melted the middle of the stack at 5000 K, held it at 3200 K for 4.5 ps, cooled it to 1400 K in 9 ps and then to 100 K, and relaxed it. r²SCAN at 500 eV (PAW, Γ point, dipole correction) then relaxed it for up to 12 steps, towards 0.12 eV/Å. Atoms tagged 0 stayed where the potentials put them, and those tagged 2 moved as one body. The undoped stacks' and crystalline oxides' values were calculated beforehand in the DFT code, with the same PAW files. A threshold shift is the vacuum step of a blank, which is the same stack with a layer of HfO₂, less this stack's.", "check_against_measurements": "This method missed its check: for six elements, differences between mean shifts were 0.32 V off, where 0.25 was allowed and predicting no change gives 0.44. That supports a large change's direction, and not its size. The other quantities are unchecked. No measured shift was compared for Na. Measured with Ti alone, in other stacks: about +0.25 V for 1 nm of its oxide (Maeng et al., Applied Physics Letters 96, 082905, 2010).", "limits": "There is no silicon channel, gate metal or fixed charge, and the layer was put at the interface by hand. The potentials have no explicit long-range electrostatics. PET-MAD's energies favour large dipoles more than r²SCAN's do, so it probably exaggerates differences between layers. The slab's free faces can set its gap. The melt's height is fixed by an assumed volume for each oxide, which the added thickness mostly repeats.", "note": "This is one small glass. Its step scatters from glass to glass by 0.6 to 1.2 V, depending on the layer, so only the mean of many is a prediction. A state's shares are as the DFT code divides it among the atoms, and another division would give other shares.", "zero_of_the_shifts": "The blank only adds HfO₂ to HfO₂, which should shift nothing, yet its vacuum step lies 0.26 ± 0.05 V from that of the stack with no layer, for an unknown cause. So the zero of these shifts is unsure by about that much, and those from the blank were mostly more negative than the measured ones.", "threshold_shift_of_all_cells_V": {"mean": -1.309, "standard_error": 0.075, "cells": 128, "mean_from_the_stack_with_no_layer": -1.045}, "r2SCAN": {"vacuum_step_hafnia_less_silica_eV": -1.078, "slab_gap_eV": 3.747, "highest_filled_state_shares": {"O": 0.96, "Si": 0.03, "Hf": 0.0, "Na": 0.0, "Ti": 0.0}, "lowest_empty_state_shares": {"O": 0.21, "Si": 0.01, "Hf": 0.02, "Na": 0.0, "Ti": 0.76}, "threshold_shift_V": -0.548, "largest_force_left_eV_per_angstrom": 0.108, "dopants": {"Na": {"effective_coordination_number": 4.63, "oxygen_bond_angstrom": 2.424, "share_of_its_oxygens_on_Si": 0.64, "share_of_its_oxygens_on_Hf": 0.46}, "Ti": {"effective_coordination_number": 4.22, "oxygen_bond_angstrom": 1.86, "share_of_its_oxygens_on_Si": 0.5, "share_of_its_oxygens_on_Hf": 0.38}}, "Si_O_Si_bridges": 45, "oxygens_on_one_Si": 8, "O_O_bonds": 0}, "structure_from_the_learned_potentials": {"cell_angstrom": [10.5, 10.5, 28.0], "elements": "O Si O O O O O O O O O O O Si Si Si O O Si Si O O O O Si Si O Si Si O Si O Si O O O O Si O Si Si O O O Si O O O O O Si O O O O O O O Si O Si O Si O O Si Si Si Si O O O O Hf O O O Hf O O O Hf O O Hf O O Hf Hf O O Hf O O O O Hf O O O O Hf Hf O Hf O Hf Hf O Hf O O O Hf O O Hf O O Hf O O O Hf Hf O Hf O O O O Hf Hf O O Hf O O O O O Hf O O Na O O O O Na O Na O Na Ti O Na Na Ti", "tags": "100110001110111100110010000011100110110001111101011010011110000111001100121121222111221122211111122121222221211212221121221121112212211221112221111111111111111", "positions_angstrom": [[6.504, 0.007, 12.723], [8.002, 7.991, 6.014], [7.133, 3.147, 7.385], [8.076, 6.493, 9.504], [7.995, 3.33, 11.724], [8.863, 3.274, 5.477], [6.727, 7.056, 5.627], [1.797, 2.548, 8.464], [8.049, 9.619, 14.8], [4.874, 8.473, 13.083], [3.811, 6.679, 14.9], [3.029, 1.208, 6.55], [9.102, 0.721, 10.99], [5.011, 9.954, 12.374], [0.993, 3.355, 13.478], [3.615, 8.047, 14.028], [7.755, 9.486, 5.352], [6.931, 1.698, 5.128], [3.961, 4.345, 12.144], [1.11, 7.773, 11.979], [6.109, 5.636, 7.76], [7.339, 0.576, 7.488], [10.307, 4.519, 13.413], [2.779, 5.827, 8.366], [5.842, 5.8, 6.173], [6.678, 1.872, 8.255], [9.803, 2.257, 7.933], [6.895, 0.259, 5.93], [4.553, 8.799, 9.449], [10.214, 2.932, 10.414], [9.296, 2.114, 11.862], [10.271, 7.116, 8.145], [10.006, 3.238, 6.614], [0.868, 9.29, 11.368], [5.078, 3.172, 11.582], [5.298, 10.439, 5.932], [6.338, 4.915, 10.239], [6.574, 3.424, 10.873], [10.113, 4.796, 7.06], [2.876, 5.554, 6.766], [8.895, 7.682, 8.804], [6.846, 2.227, 9.8], [8.521, 1.466, 13.293], [4.868, 9.774, 10.71], [8.013, 10.415, 13.361], [0.346, 2.13, 12.614], [8.03, 8.326, 7.599], [2.494, 3.777, 12.747], [1.516, 6.285, 6.181], [3.256, 7.909, 9.82], [10.125, 10.035, 10.558], [4.183, 9.732, 8.098], [3.942, 0.499, 12.913], [0.881, 2.665, 5.965], [4.234, 6.1, 6.042], [9.3, 8.866, 9.806], [10.363, 7.254, 12.818], [5.717, 7.618, 9.37], [2.743, 6.371, 9.923], [3.01, 3.944, 6.572], [10.464, 6.344, 6.721], [6.355, 4.455, 5.358], [4.367, 0.51, 7.135], [1.169, 3.004, 15.035], [0.601, 0.51, 9.581], [6.484, 6.176, 9.232], [2.219, 2.569, 6.884], [7.271, 3.165, 5.772], [0.338, 2.088, 9.173], [3.579, 5.335, 10.875], [9.401, 7.14, 5.715], [5.075, 1.674, 8.038], [7.32, 7.198, 19.262], [9.154, 10.127, 22.444], [3.934, 7.239, 19.09], [5.577, 4.484, 17.274], [5.654, 8.664, 21.051], [9.159, 6.178, 18.747], [2.154, 0.887, 20.864], [2.155, 3.412, 21.052], [7.405, 0.921, 22.82], [3.858, 8.245, 17.069], [8.436, 6.65, 14.539], [2.398, 9.472, 17.905], [7.403, 7.545, 21.34], [3.903, 6.172, 22.812], [3.89, 4.654, 19.035], [5.218, 5.193, 15.257], [2.155, 10.129, 22.445], [3.906, 8.98, 22.872], [9.152, 0.881, 20.861], [3.906, 3.226, 17.51], [9.862, 4.761, 16.145], [3.889, 1.733, 19.125], [9.143, 2.3, 17.162], [7.686, 4.821, 18.455], [7.319, 3.293, 17.273], [3.905, 0.921, 22.815], [2.155, 8.662, 21.053], [0.076, 10.216, 18.239], [5.655, 6.138, 20.859], [2.137, 5.808, 18.74], [3.904, 2.296, 21.345], [9.154, 3.407, 21.056], [5.654, 4.881, 22.441], [7.401, 3.731, 22.87], [3.903, 7.548, 21.342], [9.101, 0.969, 18.745], [7.403, 8.979, 22.867], [1.998, 0.709, 18.74], [2.194, 1.884, 17.156], [0.406, 3.728, 22.87], [0.267, 4.801, 18.617], [5.655, 10.13, 22.444], [9.156, 8.658, 21.052], [0.402, 6.169, 22.82], [5.843, 0.634, 18.709], [5.071, 9.648, 17.736], [9.158, 6.131, 20.86], [0.565, 3.319, 17.1], [2.149, 6.136, 20.862], [3.905, 3.731, 22.87], [7.385, 2.197, 19.203], [0.52, 8.442, 17.337], [0.404, 7.542, 21.346], [9.268, 7.488, 17.305], [5.668, 5.995, 18.715], [2.389, 7.83, 12.969], [0.405, 8.978, 22.872], [7.404, 6.172, 22.812], [5.744, 1.959, 17.182], [2.154, 4.88, 22.444], [7.403, 2.294, 21.346], [2.267, 4.452, 17.156], [0.457, 2.1, 19.165], [0.405, 2.293, 21.344], [5.654, 3.414, 21.05], [0.217, 8.622, 15.327], [5.476, 6.919, 16.882], [0.501, 7.332, 19.237], [5.657, 0.888, 20.863], [9.154, 4.879, 22.444], [0.402, 0.919, 22.816], [7.62, 10.229, 18.455], [7.276, 8.598, 16.922], [2.054, 7.062, 17.119], [9.012, 9.355, 12.624], [7.237, 4.172, 15.267], [4.184, 3.571, 15.462], [1.695, 5.775, 15.229], [3.397, 9.11, 15.238], [2.406, 0.711, 11.308], [4.92, 4.992, 13.258], [9.806, 5.252, 11.161], [8.908, 4.945, 14.688], [1.332, 6.638, 10.751], [2.684, 0.84, 14.942], [5.574, 2.109, 13.758], [9.37, 8.253, 14.169]]}, "structure_after_r2SCAN": {"cell_angstrom": [10.5, 10.5, 28.0], "elements": "O Si O O O O O O O O O O O Si Si Si O O Si Si O O O O Si Si O Si Si O Si O Si O O O O Si O Si Si O O O Si O O O O O Si O O O O O O O Si O Si O Si O O Si Si Si Si O O O O Hf O O O Hf O O O Hf O O Hf O O Hf Hf O O Hf O O O O Hf O O O O Hf Hf O Hf O Hf Hf O Hf O O O Hf O O Hf O O Hf O O O Hf Hf O Hf O O O O Hf Hf O O Hf O O O O O Hf O O Na O O O O Na O Na O Na Ti O Na Na Ti", "tags": "100110001110111100110010000011100110110001111101011010011110000111001100121121222111221122211111122121222221211212221121221121112212211221112221111111111111111", "positions_angstrom": [[6.627, 0.102, 12.543], [8.002, 7.991, 6.014], [7.133, 3.147, 7.385], [8.105, 6.462, 9.48], [8.077, 3.413, 11.646], [8.863, 3.274, 5.477], [6.727, 7.056, 5.627], [1.797, 2.548, 8.464], [8.203, 9.63, 14.475], [4.982, 8.534, 12.788], [4.104, 6.83, 14.7], [3.029, 1.208, 6.55], [9.024, 0.848, 10.836], [5.134, 10.049, 12.172], [1.122, 3.346, 13.176], [3.743, 8.1, 13.742], [7.755, 9.486, 5.352], [6.931, 1.698, 5.128], [4.09, 4.39, 11.99], [1.19, 7.763, 11.816], [6.109, 5.636, 7.76], [7.339, 0.576, 7.488], [10.457, 4.519, 13.076], [2.779, 5.827, 8.366], [5.842, 5.8, 6.173], [6.678, 1.872, 8.255], [9.803, 2.257, 7.933], [6.895, 0.259, 5.93], [4.625, 8.802, 9.396], [10.232, 3.027, 10.333], [9.373, 2.209, 11.704], [10.271, 7.116, 8.145], [10.006, 3.238, 6.614], [0.977, 9.275, 11.256], [5.167, 3.164, 11.571], [5.298, 10.439, 5.932], [6.358, 4.912, 10.214], [6.642, 3.438, 10.846], [10.113, 4.796, 7.06], [2.876, 5.554, 6.766], [8.895, 7.682, 8.804], [6.866, 2.229, 9.789], [8.684, 1.57, 13.193], [5.023, 9.875, 10.531], [8.157, 10.542, 13.116], [0.489, 2.077, 12.384], [8.03, 8.326, 7.599], [2.624, 3.825, 12.563], [1.516, 6.285, 6.181], [3.336, 7.929, 9.826], [10.04, 10.02, 10.698], [4.183, 9.732, 8.098], [4.016, 0.541, 12.697], [0.881, 2.665, 5.965], [4.234, 6.1, 6.042], [9.287, 8.861, 9.811], [10.387, 7.267, 12.59], [5.776, 7.621, 9.342], [2.811, 6.392, 9.872], [3.01, 3.944, 6.572], [10.464, 6.344, 6.721], [6.355, 4.455, 5.358], [4.367, 0.51, 7.135], [1.273, 3.007, 14.727], [0.569, 0.524, 9.647], [6.51, 6.167, 9.22], [2.219, 2.569, 6.884], [7.271, 3.165, 5.772], [0.342, 2.066, 9.162], [3.679, 5.327, 10.716], [9.401, 7.14, 5.715], [5.075, 1.674, 8.038], [7.591, 7.174, 18.764], [9.406, 10.102, 21.941], [4.188, 7.206, 18.597], [5.835, 4.415, 16.869], [5.905, 8.638, 20.548], [9.409, 6.15, 18.229], [2.405, 0.861, 20.361], [2.406, 3.386, 20.549], [7.656, 0.895, 22.317], [4.113, 8.185, 16.632], [8.519, 6.701, 14.278], [2.668, 9.396, 17.534], [7.654, 7.52, 20.837], [4.154, 6.146, 22.308], [4.122, 4.624, 18.566], [5.533, 5.279, 14.907], [2.406, 10.103, 21.942], [4.157, 8.954, 22.368], [9.404, 0.856, 20.358], [4.12, 3.215, 17.035], [9.96, 4.77, 15.844], [4.153, 1.705, 18.627], [9.374, 2.23, 16.679], [7.937, 4.788, 17.993], [7.575, 3.25, 16.797], [4.156, 0.896, 22.312], [2.406, 8.636, 20.55], [0.345, 10.215, 17.738], [5.906, 6.112, 20.356], [2.38, 5.779, 18.27], [4.155, 2.271, 20.842], [9.405, 3.381, 20.552], [5.906, 4.855, 21.938], [7.652, 3.706, 22.367], [4.154, 7.522, 20.839], [9.334, 0.915, 18.254], [7.654, 8.954, 22.364], [2.254, 0.668, 18.252], [2.433, 1.833, 16.678], [0.657, 3.703, 22.367], [0.514, 4.78, 18.225], [5.906, 10.104, 21.941], [9.407, 8.633, 20.549], [0.653, 6.144, 22.317], [6.071, 0.619, 18.18], [5.34, 9.622, 17.203], [9.409, 6.105, 20.356], [0.756, 3.282, 16.742], [2.4, 6.11, 20.358], [4.156, 3.705, 22.367], [7.615, 2.174, 18.689], [0.796, 8.423, 16.898], [0.655, 7.516, 20.842], [9.536, 7.487, 16.796], [5.958, 5.93, 18.263], [2.488, 7.683, 12.788], [0.656, 8.952, 22.369], [7.655, 6.147, 22.309], [6.002, 1.912, 16.618], [2.405, 4.854, 21.94], [7.654, 2.268, 20.843], [2.466, 4.401, 16.734], [0.697, 2.081, 18.67], [0.656, 2.268, 20.841], [5.905, 3.388, 20.547], [0.432, 8.763, 14.9], [5.812, 6.871, 16.464], [0.731, 7.323, 18.745], [5.908, 0.862, 20.36], [9.406, 4.853, 21.941], [0.653, 0.893, 22.313], [7.852, 10.192, 18.019], [7.492, 8.532, 16.57], [2.274, 7.013, 16.64], [9.242, 9.552, 12.328], [7.437, 4.187, 14.83], [4.394, 3.698, 15.034], [2.086, 5.624, 14.779], [3.451, 9.183, 14.902], [2.49, 0.638, 11.021], [5.048, 5.234, 12.958], [9.869, 5.27, 10.874], [9.077, 5.003, 14.34], [1.379, 6.61, 10.63], [2.464, 0.711, 14.508], [5.488, 2.017, 13.785], [9.509, 8.295, 13.938]]}, "run_times": ["melt and quench of 2 cells with the learned potential PET-MAD, 64 runs (159 atoms): 2,550 to 6,234 s each on 4 vCPUs (AMD EPYC, Intel Xeon).", "r²SCAN relaxation, 128 runs (159 atoms): 99 to 938 s each on 16 vCPUs (AMD EPYC, Intel Xeon).", "HSE06 single point, 4 runs (159 atoms): 542 to 815 s each on 16 vCPUs (AMD EPYC, Intel Xeon)."]}